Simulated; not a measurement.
{"formula": "RbGdF4", "space_group": "P4/mmm", "property": "electric field gradients and quadrupole couplings", "method": {"name": "r²SCAN", "program": "dft", "known_error": "In our tests on 74 crystals, none a known magnet or with a U, 83 quadrupole couplings lay typically 10% from the measured ones, but small ones can be far off, and in four salts with nearly degenerate d orbitals Fe's Mössbauer splittings were mostly 1.6 to 3 times too large."}, "notes": ["The gradients are for atoms at rest. Vzz is the tensor's principal value of largest size. A coupling is the size of eQVzz/h, for the isotope's tabulated quadrupole moment Q (Stone, IAEA, INDC(NDS)-0833, 2021).", "Spin–orbit coupling is left out, which can move the gradients at and beside Gd. In our tests it moved some heavy elements' by next to nothing, and Bi's in Bi₂Se₃ by over half.", "The gradient at Gd is less sure than the known error says: in our tests on three metals, Gd's was 0.4 to 1.6 times the measured one.", "The gradients are those of the magnetic state, whose order, uneven filling of the orbitals or slight distortion can give a site a gradient or an asymmetry that the structure's symmetry forbids. Where it makes a site's atoms differ, the largest is given. An NQR line leaves out the hyperfine field of that order, which would split it.", "The remaining notes are on the crystal's structure and ground state.", "The gap of a halide in r²SCAN is typically 25 to 35% too narrow, by our tests.", "r²SCAN can choose the wrong magnetic order, or give one to a crystal that really has none."], "caution": "Some of these results are doubtful; see the notes after them.", "structure": {"cell": {"a": 3.917, "c": 6.551}, "sites": [["Rb", "1a", 0, 0, 0], ["Gd", "1d", 0.5, 0.5, 0.5], ["F", "4i", 0, 0.5, 0.3046]], "relaxed_in": "r²SCAN", "starting_structure": "a calculated one, made by putting other elements into a structure from the Materials Project or the Crystallography Open Database and relaxing it with the learned potential PET-OMat"}, "values": {"sites": {"Rb": {"Vzz_1e21_V_per_m2": -10.3, "asymmetry": 0.0, "Vzz_axis": "along c", "isotope": "87Rb", "quadrupole_coupling_size_MHz": 33.2, "highest_NQR_line_MHz": 16.6}, "Gd": {"Vzz_1e21_V_per_m2": 7.4, "asymmetry": 0.0, "isotope": "155Gd", "quadrupole_coupling_size_MHz": 227, "highest_NQR_line_MHz": 114}, "F": {"Vzz_1e21_V_per_m2": -3.17, "asymmetry": 0.99}}}, "ground_state": {"method": "r²SCAN", "program": "dft", "energy_above_hull_meV_per_atom": 28, "magnetic_order": "ferromagnetic", "kind_of_order_is_decided_in_this_method": false}, "notes_on_the_results": {"notes": ["Where the asymmetry is near 1, Vzz's sign and axis say little.", "The remaining notes are on the crystal's structure and ground state.", "The crystal lies 28 meV per atom above another structure of this formula, one built by analogy with a form of RbNdF₄, in space group Pnma.", "The magnetic order is undecided, since the lowest states are too close to rank with confidence."]}, "run_times": {"this_property": ["r²SCAN single point with electric field gradients (6 atoms, 392 k-points, spin-polarised): 36 s on 4 vCPUs (Intel Xeon)."]}}